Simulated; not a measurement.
{"formula": "NiS2", "space_group": "Pa-3", "property": "relaxed structure and ground state", "method": {"name": "MS2", "program": "VASP 6.6.1", "in_general": "The crystal is relaxed with density functional theory in VASP, a plane-wave PAW code, using MS2, a meta-GGA functional, with spin. DFT starts from a learned potential's guess (PET-MAD or PET-OMat) where that lies near the starting structure, and from the starting structure too where the guess goes far. A few collinear magnetic orders are tried wherever a moment survives, and the relaxation keeps the starting symmetry unless such an order lowers it. All this is at 0 K, for perfectly ordered crystals, without zero-point energy, spin–orbit coupling, a Hubbard U or long-range dispersion forces. VASP gives the energies, forces and stresses, and our own optimiser moves the atoms and the cell, with the stress corrected for the finite cutoff. In our tests, runs on one structure settled in states up to 0.17 eV per atom apart, and volumes were up to 8% too small."}, "structure": {"cell": {"a": 5.692}, "sites": [["Ni", "4a", 0, 0, 0], ["S", "8c", 0.3949, 0.3949, 0.3949]], "relaxed_in": "MS2", "starting_structure": "a measured one from the Crystallography Open Database", "before_relaxation": {"space_group": "Pa-3", "cell": {"a": 5.686}, "sites": [["Ni", "4a", 0, 0, 0], ["S", "8c", 0.3948, 0.3948, 0.3948]]}}, "values": {"volume_Å3_per_atom": 15.37, "density_g_per_cm3": 4.42, "formation_energy_eV_per_atom": -0.416, "band_gap_eV": 1.02, "least_direct_gap_eV": 1.31, "magnetic_order": "antiferromagnetic", "net_spin_moment_μB_per_formula_unit": 0.0, "largest_atomic_spin_moment_μB": 1.36}, "measured": ["Measured at 295 K: a = 5.686 Å (Zeitschrift für Kristallographie 186, 213, 1989; COD 9008392). The relaxed volume is 0.3% larger. In the measured cell, the relaxed fractional coordinates put every atom within 0.01 Å of its measured place."], "notes_on_the_results": {"notes": ["Relaxed NiS₂: space group Pa-3, 12 atoms in the primitive cell, 15.37 Å³ per atom, 4.42 g/cm³", "Neighbours: Ni has 6 S at 2.40 Å [NiS₆ octahedron, angles 86 to 94°]. S has 1 S at 2.07 Å and 3 Ni at 2.40 Å.", "Formation energy: −0.416 eV per atom, from ferromagnetic fcc Ni (space group Fm-3m) and orthorhombic S₈ (space group Fddd).", "Magnetism: antiferromagnetic, with no net moment. Spins are opposed in 2/3 of the Ni–Ni pairs at 4.03 Å and in 1/3 at 5.69 Å. The moments within atomic spheres, whose radii are about 0.4 of each atom's shortest bond and so grow with it, are Ni ±1.36, S ±0.04 μB.", "This is the lowest state found from eight collinear starts. On the structure relaxed from parallel spins, rougher runs with fewer k-points give the states these energies in meV per Ni, by the share of Ni–Ni pairs that are opposed: this order (2/3 at 4.03 Å and 1/3 at 5.70 Å), −67; half at 4.03 Å and all at 5.70 Å, −66; half at 4.03 Å and 2/3 at 5.70 Å, −60; 2/3 at 4.03 Å and none at 5.70 Å, −60; parallel, 0. With each relaxed and with the full k-points, this state lies 69 meV per Ni below parallel spins. The list leaves out further states, from −45 up. In the list, the state at 0 is a metal.", "This order shifts atoms by up to 0.01 Å, which is averaged out in the structure above. Before that averaging, Ni has 6 S at 2.38 to 2.42 Å.", "Band gap (MS2): 1.02 eV, indirect. The least direct gap is 1.31 eV. That is in the zone of the magnetic cell, which is twice as large as the crystal's primitive cell and folds its bands."]}, "run_times": {"this_calculation": ["VASP, MS2 single point, 3 runs (12 atoms, light settings): from 3.0 min (128 k-points) to 7.9 min (128 k-points, spin-polarised) on 4 vCPUs (AMD EPYC), summing to 15 min.", "VASP, MS2 single point, 11 runs (spin-polarised): from 4.8 min (12 atoms, 128 k-points, light settings) to 24 min (24 atoms, 64 k-points, light settings) on 16 vCPUs, summing to 2.3 h.", "The learned potential PET-OMat, finite-difference Hessian to precondition DFT's relaxation, 3 runs: from 8 s (12 atoms) to 10 s (24 atoms) on 4 vCPUs (Intel Xeon), summing to 27 s.", "VASP, MS2 relaxation, 3 runs (spin-polarised): from 15 min (12 atoms, 54 k-points, 5 steps) to 52 min (24 atoms, 18 k-points, 6 steps) on 16 vCPUs, summing to 82 min.", "VASP, MS2 single point with band energies (24 atoms, 64 k-points, bands at 168 k-points, spin-polarised): 1.9 h on 16 vCPUs (Intel Xeon).", "Together these used 90 vCPU-hours."]}}